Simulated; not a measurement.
{"formula": "K2AgNbTe4", "space_group": "Fddd", "property": "relaxed structure and formation energy", "method": {"name": "r²SCAN+rVV10", "program": "dft"}, "notes": ["A learned potential took the relaxation's first steps, and DFT finished it. No distortion of lower symmetry was looked for, except any that an order of spins or orbitals brings, so the crystal may be unstable against one.", "The values with spin–orbit coupling rest on a further run, with no atom moved. All the others leave it out.", "The hull is built from a list of measured and predicted phases of these elements, in the same method. Most of those were relaxed by a learned potential and then loosely by DFT, which in a few left the potential's cell as it was.", "In our tests the cohesive energies of 22 transition metals missed by 0.4 eV per atom on average, and a compound carries its elements' errors in proportion.", "The formation energy is relative to bcc K, fcc Ag, bcc Nb and trigonal Te.", "Our list of phases has no other structure of this formula, so none was compared.", "r²SCAN+rVV10 puts Cu's and Ag's filled d levels too high, so such a compound's gap is typically 0.6 to 1.1 eV too narrow, and can close."], "structure": {"origin_choice": 2, "cell": {"a": 6.331, "b": 14.253, "c": 25.254}, "sites": [["K", "16g", 0.125, 0.125, 0.4421], ["Ag", "8a", 0.125, 0.125, 0.125], ["Nb", "8b", 0.125, 0.125, 0.625], ["Te", "32h", 0.1036, 0.2657, 0.9361]], "relaxed_in": "r²SCAN+rVV10", "before_relaxation": {"source": "a guess, made by putting other elements into another crystal's structure, and relaxing or resizing it with learned potentials", "space_group": "Fddd", "origin_choice": 2, "cell": {"a": 6.417, "b": 14.531, "c": 25.41}, "sites": [["K", "16g", 0.125, 0.125, 0.4418], ["Ag", "8a", 0.125, 0.125, 0.125], ["Nb", "8b", 0.125, 0.125, 0.625], ["Te", "32h", 0.1021, 0.2672, 0.9351]]}}, "values": {"formation_energy_eV_per_atom": -0.735, "energy_above_hull_meV_per_atom": 7, "cohesive_energy_eV_per_atom": 3.46, "band_gap_eV": 1.32, "gap_is_direct": false, "least_direct_gap_eV": 1.36, "density_g_per_cm3": 4.6, "volume_Å3_per_atom": 35.61, "magnetic_order": "none", "formation_energy_with_spin_orbit_eV_per_atom": -0.731, "band_gap_with_spin_orbit_eV": 1.27, "least_direct_gap_with_spin_orbit_eV": 1.32, "dimensions_of_bonding": 3, "is_polar": false, "nearest_neighbours_Å": {"Nb–Te": 2.63, "Ag–Te": 2.79, "K–Te": 3.64}, "neighbours": {"K": "8 Te at 3.64 to 3.87 Å", "Ag": "4 Te at 2.79 Å and 2 Nb at 3.17 Å [AgTe₄ tetrahedron, angles 104 to 113°]", "Nb": "4 Te at 2.63 Å and 2 Ag at 3.17 Å [NbTe₄ tetrahedron]", "Te": "1 Nb at 2.63 Å, 1 Ag at 2.79 Å (Nb–Te–Ag 72°) and 4 K at 3.64 to 3.87 Å"}, "lowest_mixture_of_other_formulas": [{"formula": "KNb2Te4", "space_group": "Pbcm", "share_of_atoms": 0.398, "formation_energy_eV_per_atom": -0.745, "structure_is_by_analogy": true}, {"formula": "KAgTe", "space_group": "P6_3/mmc", "share_of_atoms": 0.375, "formation_energy_eV_per_atom": -0.743, "structure_is_by_analogy": true}, {"formula": "K2Te3", "space_group": "Pnma", "share_of_atoms": 0.171, "formation_energy_eV_per_atom": -0.858, "structure_is_from": "the Materials Project"}, {"formula": "NbTe4", "space_group": "P4/ncc", "share_of_atoms": 0.057, "formation_energy_eV_per_atom": -0.385, "structure_is_from": "the Materials Project"}], "energy_above_that_mixture_meV_per_atom": 7}, "notes_on_the_results": {"notes": ["Through its 4 Te, Ag shares edges with 2 Nb. Through its 4 Te, Nb shares edges with 2 Ag. That count leaves out K.", "The relaxed crystal is itself among the listed phases, one built by analogy with a form of K₂AgNbSe₄.", "No moments survive from a start with parallel spins.", "The band gap is indirect, from a point near k = (0.47, 0, 0) to a point near k = (0, 0, 0.67). The least direct gap lies at a point near k = (0.47, 0, 0). Here k is in the reciprocal axes of the conventional cell."], "on_the_method": {"known_error": "On compounds with a large volume per atom in our tests, it missed measured formation enthalpies by 0.06 eV per atom and volumes by 1.7% on average. Its competing phases and elements may have used any of our builds. Put on one zero, their energies agreed within 0.13 meV per atom in nine of ten, but about one magnetic run in fifty ended in another state."}}, "run_times": {"relaxation_and_ground_state": ["The learned potential PET-MAD, first guess at the structure, which DFT may not use (16 atoms): 10 s on 4 vCPUs (Intel Xeon).", "r²SCAN+rVV10 single point, 2 runs (16 atoms): 13 s (15 k-points) and 27 s (20 k-points, spin-polarised) on 4 vCPUs (Intel Xeon).", "r²SCAN+rVV10 relaxation, 2 runs (16 atoms): 11 s (20 k-points, 7 steps) and 14 s (80 k-points, 2 steps) on 16 vCPUs (Intel Xeon).", "r²SCAN+rVV10 single point with band energies, 2 runs (16 atoms, 20 k-points): 9 s (bands at 32 k-points) and 11 s (bands at 18 k-points) on 16 vCPUs (Intel Xeon).", "r²SCAN+rVV10 single point with band energies (16 atoms, 20 k-points, bands at 6 k-points): 17 s on 4 vCPUs (Intel Xeon).", "r²SCAN+rVV10+SOC single point with band energies (16 atoms, 15 k-points, bands at 10 k-points): 25 s on 16 vCPUs (Intel Xeon).", "Together these used 23 vCPU-minutes."]}}